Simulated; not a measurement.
{"material": "P4/mmm TaRu(101) on P6₃/mmc Ti₂AlN(10-10)", "family": "joints between two conductors", "design": {"substrate": "Ti2AlN", "film": "TaRu", "fit": 1}, "method": "One abrupt interface between two stoichiometric slabs in vacuum, at 0 K, with the film strained to the substrate. Indices are on the axes of each space group's standard setting. Each crystal was relaxed beforehand in r²SCAN+rVV10 in VASP. The learned potential PET-MAD ranked its faces and endings, and with D3 chose the arrangement, and but for magnetic metals and some other magnets set the film's thinning and inner displacements and each slab's far face, which DFT holds as they are. r²SCAN+rVV10 in our DFT code (PAW, 480 eV, dipole correction) relaxed up to 6 Å on each side of the interface, and the same atoms of each slab alone, for up to three pairs of endings. The values are those of the pair with the highest work of separation less the cost of its two cuts, which is the potential's less what the bare slabs gain in DFT.", "check_against_measurements": {"summary": "The works were compared with published values for 30 pairs. The 6 pairs of solid elements, whose values rest on estimated surface energies, were 0.27 J/m² off (root mean square), but the 24 of a metal on a carbide, nitride or boride, mostly measured as liquid drops and then raised by 28% (the median by which the solid metals' calculated surface energies exceed their liquids' measured surface tensions), were 1.3 J/m² too high on average, and their differences hardly beat predicting none (1.15 against 1.26 J/m²). The work functions of 41 faces, nearly all of elements, were 0.31 eV off, and 0.11 eV too low on average. Works between other compounds, and the distance, are unchecked. About a fifth of the library was added after this comparison: most of its magnets, ordered alloys and semimetals, every crystal of over 24 atoms, and those with Pr, Nd or a noble gas.", "properties": {"work of separation": {"bar": "missed, with an error in a change of 1.18 J/m², against a bar of 0.45 and 1.44 for predicting no change", "least_change_taken_as_resolved": "1.45 J/m²"}, "contact potential": {"bar": "missed, with an error in a change of 0.41 eV, against a bar of 0.30 and 0.82 for predicting no change", "least_change_taken_as_resolved": "0.45 eV"}}}, "warnings": ["Nothing tests how far the two crystals would react in time, or whether this interface could be grown. Other faces, endings or oxygen contents can give very different values."], "caution": "Some of these results are doubtful; see the notes after them.", "substrate": {"formula": "Ti2AlN", "space_group": "P6_3/mmc", "lattice_lengths_A": [2.975, 2.975, 13.605], "face": "(10-10)", "cells_in_the_ending": 1, "outer_planes_before_relaxing": "Al, Ti₂ at 0.9 Å, N₂ at 1.7 Å, Ti₂Al at 2.6 Å", "on_the_relaxed_bare_face": "each element's outermost atom lies at a depth of 0.0 Å for Al, 0.8 Å for Ti and 1.4 Å for N", "bare_work_function_eV": 4.05}, "film": {"formula": "TaRu", "space_group": "P4/mmm", "lattice_lengths_A": [3.042, 3.042, 3.378], "face": "(101)", "cells_in_the_ending": 1, "outer_planes_before_relaxing": "TaRu, TaRu at 2.3 Å", "on_the_relaxed_bare_face": "each element's outermost atom lies at a depth of 0.0 Å for Ta and 0.2 Å for Ru", "note": "The lattice lengths are the unstrained crystal's, and the bare levels the strained film's.", "bare_work_function_eV": 4.7}, "fit": "3 cells of TaRu(101) on 1 of Ti₂AlN(10-10), with [010] along [1-210], in 40.5 Å² and 76 atoms; the film is strained by −0.2% and −2.2% in the plane and +1.5% along its normal", "values": {"work_of_separation_J_per_m2": 2.85, "shortest_distance_across_A": 2.21, "contact_potential_eV": 0.65}, "standard_errors": {}, "definitions": {"work_of_separation_J_per_m2": "The energy to part the interface into two relaxed slabs, with the film still strained.", "shortest_distance_across_A": "The shortest distance between an atom of the substrate and one of the film.", "contact_potential_eV": "The film's work function less the substrate's, on the bare faces that join."}, "search": ["the learned potential PET-MAD, with D3's dispersion, relaxed 32 placings, and has a work of separation of 3.70 J/m² for this one", "Ti₂AlN ends, before relaxing and in one cell of its face, in Al, Ti₂ at 0.9 Å, N₂ at 1.7 Å, Ti₂Al at 2.6 Å", "TaRu ends, before relaxing and in one cell of its face, in TaRu, TaRu at 2.3 Å"], "other_endings": [], "bonding": "shortest distance across 2.21 Å (Ta–N, the film's atom first); contacts within 1.17 times their covalent radii and 0.7 Å of both atoms' shortest: Ta–N 4.9 per nm² at 2.21–2.24 Å, Ru–Ti 4.9 per nm² at 2.33–2.35 Å, Ta–Al 2.5 per nm² at 2.63 Å", "structure": {"cell_A": [[2.975, 0.0, 0.0], [0.0, 13.605, 0.0], [0.0, 0.0, 40.32]], "symbols": "Al Ti Ti N N Ti Ti Al Ti Ti Al N N Ti Ti Al Ti Ti Al N N Ti Ti Al Ti Ti Al N N Ti Ti Al Ti Ti Al N N Ti Ti Al Ta Ru Ta Ru Ta Ru Ta Ru Ta Ru Ta Ru Ta Ru Ta Ru Ta Ru Ta Ru Ta Ru Ta Ru Ta Ru Ta Ru Ta Ru Ta Ru Ta Ru Ta Ru", "substrate_atoms": 40, "positions_from_the_learned_potential_A": [[0.0, 10.2, 7.29], [1.49, 7.94, 8.02], [1.49, 12.46, 8.02], [0.0, 0.05, 8.64], [0.0, 6.75, 8.65], [1.49, 5.66, 9.56], [1.49, 1.14, 9.56], [1.49, 10.2, 9.67], [0.0, 7.96, 10.45], [0.0, 12.45, 10.45], [0.0, 3.4, 10.44], [1.49, 0.02, 11.29], [1.49, 6.79, 11.29], [0.0, 5.64, 12.15], [0.0, 1.16, 12.15], [0.0, 10.2, 12.15], [1.49, 7.97, 13.0], [1.49, 12.44, 13.0], [1.49, 3.4, 13.0], [2.98, 0.0, 13.85], [2.98, 6.8, 13.85], [1.49, 5.66, 14.77], [1.49, 1.14, 14.78], [1.49, 10.2, 14.72], [0.0, 7.99, 15.59], [0.0, 12.42, 15.59], [0.0, 3.4, 15.11], [1.49, 13.48, 16.51], [1.49, 6.92, 16.5], [0.0, 5.73, 17.3], [0.0, 1.07, 17.32], [0.0, 10.2, 17.26], [1.49, 8.08, 18.32], [1.49, 12.33, 18.33], [1.49, 3.39, 17.15], [0.0, 13.5, 19.14], [0.0, 6.9, 19.12], [1.49, 5.59, 19.72], [1.49, 1.21, 19.73], [0.0, 3.4, 19.14], [2.97, 4.88, 33.03], [1.49, 7.13, 32.79], [2.97, 7.15, 30.72], [1.48, 4.87, 30.75], [2.97, 5.05, 28.43], [1.49, 7.32, 28.43], [0.01, 7.81, 26.11], [1.49, 5.32, 26.32], [2.97, 5.82, 24.14], [1.49, 8.08, 23.52], [0.0, 7.86, 21.1], [1.49, 5.65, 22.05], [2.97, 0.34, 33.03], [1.49, 2.6, 32.79], [2.97, 2.62, 30.72], [1.48, 0.33, 30.75], [2.97, 0.52, 28.43], [1.49, 2.79, 28.43], [2.97, 3.03, 26.15], [1.48, 0.62, 26.29], [0.0, 1.02, 24.11], [1.49, 3.47, 23.99], [0.0, 3.42, 21.75], [1.49, 1.17, 22.08], [2.97, 9.41, 33.03], [1.49, 11.67, 32.79], [2.97, 11.69, 30.72], [1.48, 9.4, 30.75], [2.97, 9.59, 28.43], [1.49, 11.86, 28.43], [2.97, 12.05, 26.04], [1.48, 10.01, 25.81], [0.0, 10.17, 23.39], [1.49, 12.36, 23.71], [0.0, 12.55, 21.12], [1.49, 10.22, 21.22]], "relaxed_positions_A": [[0.0, 10.2, 7.29], [1.49, 7.94, 8.02], [1.49, 12.46, 8.02], [0.0, 0.05, 8.64], [0.0, 6.75, 8.65], [1.49, 5.66, 9.56], [1.49, 1.14, 9.56], [1.49, 10.2, 9.67], [0.0, 7.96, 10.45], [0.0, 12.45, 10.45], [0.0, 3.4, 10.44], [1.49, 0.02, 11.29], [1.49, 6.79, 11.29], [0.0, 5.64, 12.15], [0.0, 1.16, 12.15], [0.0, 10.2, 12.15], [1.49, 7.97, 13.0], [1.49, 12.44, 13.0], [1.49, 3.4, 13.0], [2.98, 0.0, 13.85], [2.98, 6.8, 13.85], [1.49, 5.66, 14.76], [1.49, 1.14, 14.76], [1.49, 10.2, 14.7], [0.0, 8.0, 15.59], [0.0, 12.41, 15.59], [0.0, 3.4, 15.13], [1.49, 13.48, 16.49], [1.49, 6.93, 16.49], [0.0, 5.73, 17.28], [0.0, 1.08, 17.28], [0.0, 10.21, 17.27], [1.49, 8.09, 18.3], [1.49, 12.32, 18.31], [1.49, 3.4, 17.18], [0.0, 13.47, 19.13], [0.0, 6.95, 19.12], [1.49, 5.62, 19.7], [1.49, 1.2, 19.69], [0.0, 3.41, 19.18], [2.98, 4.92, 33.06], [1.49, 7.18, 32.82], [2.97, 7.2, 30.74], [1.48, 4.91, 30.77], [2.97, 5.1, 28.45], [1.49, 7.36, 28.45], [-0.0, 7.8, 26.15], [1.49, 5.27, 26.37], [2.97, 5.8, 24.18], [1.49, 8.06, 23.56], [-0.0, 7.87, 21.15], [1.49, 5.64, 22.03], [2.98, 0.38, 33.06], [1.49, 2.64, 32.82], [2.97, 2.66, 30.74], [1.48, 0.38, 30.77], [2.97, 0.56, 28.45], [1.49, 2.83, 28.45], [2.97, 2.99, 26.17], [1.49, 0.59, 26.3], [-0.0, 1.0, 24.1], [1.49, 3.46, 24.03], [-0.0, 3.41, 21.81], [1.49, 1.16, 22.03], [2.98, 9.45, 33.06], [1.49, 11.71, 32.82], [2.97, 11.73, 30.74], [1.48, 9.45, 30.77], [2.97, 9.63, 28.45], [1.49, 11.9, 28.45], [2.98, 12.01, 26.07], [1.49, 10.0, 25.76], [-0.0, 10.16, 23.41], [1.49, 12.37, 23.72], [-0.0, 12.54, 21.13], [1.49, 10.23, 21.23]], "largest_force_eV_per_A": 0.063}, "notes_on_the_results": {"warnings": ["The joined cell has rearranged, moving an atom of Al in Ti₂AlN by 1.5 Å, and another search could end elsewhere."]}, "run_times": ["structure search with the learned potential PET-MAD and D3 (76 atoms): 142 s on 16 vCPUs (AMD EPYC).", "r²SCAN+rVV10 relaxation of a slab in our DFT code, 3 runs (36 to 76 atoms): 44 to 168 s each on 16 vCPUs (AMD EPYC).", "r²SCAN+rVV10 single point of a slab in our DFT code, 3 runs (36 to 76 atoms): 40 to 226 s each on 16 vCPUs (AMD EPYC)."]}